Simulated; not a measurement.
{"formula": "C8H10CuN6S2", "space_group": "P-1", "property": "orbital make-up of the electronic states", "method": {"name": "r²SCAN+rVV10, with Löwdin's projections of the states", "program": "our DFT code", "known_error": "In our tests on 61 crystals, our DFT code and VASP agreed within 0.05 eV on a centre and 1 point on a share nine times in ten, but another choice of orbitals often changes a share by 10 to 60% of itself, and typically moves a centre by 0.1 eV, or by 0.3 for an early metal's d and 0.7 for a metal's p."}, "notes": ["Our DFT code projects the states on free atoms' orbitals, made orthogonal by Löwdin's method, and our own script averages over energy, so counts and shares are approximate.", "A shell's centre is the mean energy of the middle 80% of its filled states, over all its element's atoms, and its marks are the means around their 10% and 90% points. Its count includes its share of the bonds, so a formally empty shell has one too.", "Energies are from the valence-band top, and states are counted down to −12 eV. A shell may have gaps between its marks, so its centre is a mean and needn't be a level. Weight in a distant band can pull a mark far out, and the centre too.", "The shares of the highest filled and the lowest empty state are means over any states that are degenerate with them. Those within 0.3 eV can differ, since a flatter band nearby can outweigh that state.", "The rest of the states lies in shells that aren't named, such as most elements' outer s, or in no orbital, as between the atoms. Most metals' empty p shells aren't projected on, so their neighbours' counts and shares take in part of that weight.", "The remaining notes are on the crystal's structure and ground state.", "Without a U, the gap in r²SCAN+rVV10 of a compound with moments on an open d shell can be several times too narrow.", "r²SCAN+rVV10 can choose the wrong magnetic order, or give one to a crystal that really has none."], "caution": "Some of these results are doubtful; see the notes after them.", "values": {"filled_shells": {"Cu 3d": {"electrons_per_atom": 9.2, "centre_eV": -2.47, "lower_mark_eV": -5.1, "upper_mark_eV": -0.8}, "C 2p": {"electrons_per_atom": 2.5, "centre_eV": -5.1, "lower_mark_eV": -8.7, "upper_mark_eV": -2.2}, "N 2p": {"electrons_per_atom": 3.7, "centre_eV": -4.87, "lower_mark_eV": -9.6, "upper_mark_eV": -0.8}, "H 1s": {"electrons_per_atom": 0.6, "centre_eV": -6.16, "lower_mark_eV": -10.0, "upper_mark_eV": -3.7}, "S 3p": {"electrons_per_atom": 4.3, "centre_eV": -1.95, "lower_mark_eV": -5.7, "upper_mark_eV": -0.2}}, "shares_within_0.3_eV_of_the_valence_band_top_percent": {"S 3p": 53, "N 2p": 26, "Cu 3d": 14, "C 2p": 2, "the rest": 4}, "shares_within_0.3_eV_of_the_conduction_band_bottom_percent": {"Cu 3d": 57, "N 2p": 19, "S 3p": 5, "C 2p": 4, "H 1s": 1, "the rest": 15}, "shares_of_the_highest_filled_state_percent": {"S 3p": 49, "N 2p": 27, "Cu 3d": 15, "C 2p": 3, "the rest": 5}, "shares_of_the_lowest_empty_state_percent": {"Cu 3d": 57, "N 2p": 19, "S 3p": 4, "C 2p": 4, "H 1s": 1, "the rest": 15}}, "structure": {"cell": {"a": 7.032, "b": 8.637, "c": 11.29, "alpha": 70.93, "beta": 80.98, "gamma": 63.21}, "sites": [["Cu", "2i", 0.2518, 0.4168, 0.3856], ["C", "2i", 0.0388, 0.1994, 0.7196], ["C", "2i", 0.2361, 0.6281, 0.0474], ["C", "2i", 0.2388, 0.4461, 0.104], ["C", "2i", 0.2564, 0.0987, 0.3704], ["C", "2i", 0.2537, 0.324, 0.0417], ["C", "2i", 0.2567, 0.1708, 0.1323], ["C", "2i", 0.2776, 1.0006, 0.1163], ["C", "2i", 0.3005, 0.5135, 0.6084], ["N", "2i", 0.1254, 0.6774, 0.3175], ["N", "2i", 0.2317, 0.3723, 0.227], ["N", "2i", 0.2408, 0.2047, 0.2447], ["N", "2i", 0.2449, 0.9414, 0.3987], ["N", "2i", 0.2807, 0.1697, 0.4485], ["N", "2i", 0.2923, 0.4299, 0.5471], ["H", "2i", 0.079, 0.7352, 0.0567], ["H", "2i", 0.13, 0.9842, 0.1422], ["H", "2i", 0.2262, 0.8901, 0.3353], ["H", "2i", 0.2756, 0.6484, 0.948], ["H", "2i", 0.2623, 0.3461, 0.9415], ["H", "2i", 0.2882, 0.0981, 0.5407], ["H", "2i", 0.2699, 0.8604, 0.4887], ["H", "2i", 0.309, 1.0062, 0.0177], ["H", "2i", 0.3496, 0.6423, 0.094], ["H", "2i", 0.4084, 0.882, 0.1714], ["S", "2i", 0.2533, 0.022, 0.7741], ["S", "2i", 0.3125, 0.6293, 0.6928]], "relaxed_in": "r²SCAN+rVV10", "starting_structure": "a measured one from the Crystallography Open Database"}, "ground_state": {"method": "r²SCAN+rVV10", "program": "our DFT code", "energy_above_hull_meV_per_atom": 198, "magnetic_order": "antiferromagnetic", "kind_of_order_is_decided_in_this_method": false}, "notes_on_the_results": {"notes": ["What a shell has below the lowest energy that is counted, as in the 2s bands of N, O and F, is left out, so its count can be short. That limit may run through a band here, so the marks and centres of H 1s may depend on it.", "The remaining notes are on the crystal's structure and ground state.", "The crystal's relaxation moved far from the starting structure.", "Its volume ends 6% smaller than in the measured structure from which it began. The calculation leaves out thermal and zero-point expansion.", "The magnetic order is undecided, since the lowest states are too close to rank with confidence.", "The gap depends on the order: in r²SCAN+rVV10 and on the same k-points, another state, with a net moment of 1.0 μB per formula unit, has a gap that is 0.08 eV narrower."]}, "run_times": {"this_property": ["Our DFT code, r²SCAN+rVV10 single point with density of states (54 atoms, 48 k-points, 432-point k-mesh for the density of states, spin-polarised): 10 min on 16 vCPUs (AMD EPYC)."]}}